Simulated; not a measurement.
{"property": "binding of a point defect to a dislocation", "host": "BP", "host_structure": "zinc-blende", "dislocation": "30° Shockley partial", "burgers_vector": "1/6⟨112⟩, 1.85 Å long", "line": "⟨110⟩", "glide_plane": "{111}", "core": "B core", "form": "glide set, with its core atoms paired along the line", "defect": "As in place of B", "series": ["Substitutes for B, and its vacancy, at the 30° Shockley partial (B core) in BP, by defect", "As in place of B at the dislocations of BP, by dislocation"], "definition": "The defect's energy in the perfect crystal less that at its best place found at the core, each over the same cell without it, so that a positive value means attraction. The defect is defined by the atoms added and removed, and may take any shape. The main value has the Fermi level at the middle of each method's own gap, and on each side the charge that HSE06 makes stable there, among those found. The cores' own bands keep their filling. The guest has left its site and is bonded to B, as when it changes places with a neighbour, both at the core and in the perfect crystal. No start had the guest and that neighbour far apart, which may be lower still.", "cell": "A periodic cell of 576 atoms, 12.8 Å long along the line, has two straight dislocations of opposite sign, joined by a ribbon of intrinsic stacking fault. Each lies 15 Å from the nearest other, and the cell was strained to cancel its mean stress, except along the line. The two cores are chemically unlike, and can carry opposite charges, which shifts each one's electrostatic potential. One dislocation takes the defect.", "method": "Plane-wave PAW DFT in our DFT code, at 0 K, with no vibrations or spin–orbit coupling. Every run has a cutoff of 330 eV (the middle of its fade, and below the program's default for many elements) and Gaussian smearing of 0.01 eV. r²SCAN relaxed the structures, at its own lattice. The values in HSE06 and a dielectric-dependent r²SCAN hybrid (11.4% exact exchange, which is 1/ε∞ in r²SCAN) are single points on those. Each supercell's energy follows our DFT code's search for lower electronic states, magnetic ones included. The reference is a perfect supercell of 576 atoms with the same length along the line. Forces are under 0.02 eV/Å, at the k-point (¼, ¼, ¼). Charged cells have Kumagai and Oba's correction, with r²SCAN's static permittivity (a mean of 8.8), and the two cells are aligned by the potential at the atoms farthest from the cores. A charge counts only where our own test finds its carriers bound to the defect, and not spread through the cell or along a core. A carrier that only a hybrid's own relaxation would trap is missed.", "search": "At the core the learned potential PET-MAD made 62 relaxations, from unlike sites and from random leaps. At each charge of the main search another learned potential relaxed 41 starts. DFT relaxed 28 structures: the lowest of those and some sites picked for their strain or bonding, and at other charges its own lowest and some with a bond opened, and some in which the guest had changed places with a neighbour, on selected bonds only. The perfect crystal was searched likewise, with 10 in DFT, some from such a change of places.", "known_errors": "This kind of calculation missed its small check against measurements. In Si, r²SCAN binds neutral O 44% and neutral B 90% more strongly than measured, and neutral Au 53% more weakly, though measurements average over sites. A weaker check of sites, mostly against images of nitride alloys, passed with 9 of 10: in eight cases in GaN, AlN and diamond (four from one experiment) r²SCAN puts the solute on the observed side of the core, as its size alone would, and in GaN it picks the dislocation that gathers more Al, but not the one that gathers more Mg. Binding energies in other hosts, and the charge levels, are unchecked. In 15 repeats, a cell with 1.8 times the atoms changed r²SCAN's binding by 0.025 eV (3%) on average, and by up to 0.08 eV (20%) for a charged dopant in GaAs. In 5, a longer line changed it by 0.016 eV (1%) on average. In 29 random cases, two searches from different seeds, one twice as wide and neither with exchanges of atoms, gave main values within 0.05 eV in 25. For a vacancy and an interstitial in SiC they differed by 0.6 and 0.7 eV (19 and 66%). In 6 cases the energy at some charge differed by over 0.1 eV, so the other charges and the levels are less sure. On 67 bindings in 14 semiconductors, r²SCAN in VASP differed by 0.024 eV (2%) on average, and at most by 0.18 eV (43%), for Cu in InP. That leaves out five in which VASP ended in another spin state, and those in which it gave no value. In 58 tests of r²SCAN, PBEsol and RPBE on small cells, these settings gave forces within 0.5% of those at 600 eV with the default cores.", "doubts": ["A charged defect's binding here includes the electrostatic potential of a charged line, which depends on the distance to the other core, and in a real crystal on its screening."], "charge": {"at_the_core": 2, "in_the_perfect_crystal": 2}, "binding_energy_eV": {"r²SCAN": 1.98, "HSE06": 2.03, "dielectric-dependent r²SCAN hybrid": 2.03}, "agreement": "All find attraction. They span 0.05 eV, or 2% of their mean size.", "by_charge": {"+2": {"r²SCAN at the core": "3 B + 1 P at 2.04–2.28 Å, 0.0 μB", "r²SCAN in the perfect crystal": "3 B + 1 P at 2.03–2.24 Å, 0.0 μB", "binding_eV": {"r²SCAN": 1.98, "HSE06": 2.03}}, "+1": {"r²SCAN at the core": "3 B + 1 P at 2.02–2.34 Å, 1.0 μB", "r²SCAN in the perfect crystal": "4 P at 2.26–2.27 Å, 1.0 μB", "binding_eV": {"r²SCAN": 1.75, "HSE06": 1.82}}, "0": {"r²SCAN at the core": "3 B + 1 P at 2.02–2.35 Å, 0.0 μB", "r²SCAN in the perfect crystal": "4 P at 2.28–2.29 Å, 0.0 μB", "binding_eV": {"r²SCAN": 1.58}}, "−1": {"r²SCAN at the core": "not calculated", "r²SCAN in the perfect crystal": "leaves electrons in a band"}, "−2": {"r²SCAN at the core": "changes the other dislocation's bonds, probably by passing carriers to it", "r²SCAN in the perfect crystal": "leaves electrons in a band"}}, "charge_levels": {"about": "Transitions between the charges that count, in eV above the perfect crystal's valence edge, so with no shallow, hydrogen-like ones. HSE06 has only the charges that r²SCAN makes stable, or nearly so, in or near its gap, at the core or in the crystal. The core's are given only within the window in which the clean core stays neutral, as judged by the clean array's bands and by opening a bond to trap two carriers.", "r²SCAN": {"crystal's_gap": 1.42, "in_the_perfect_crystal": {"+2/+1": 0.7, "+1/0": 1.05}, "window": [0.15, 1.15], "at_the_core": {"+2/+1": 0.93}, "binding_eV_with_the_Fermi_level_at_the_window's_ends": [1.98, 1.66]}, "HSE06": {"crystal's_gap": 1.96, "in_the_perfect_crystal": {"+2/+1": 1.14, "+1/0": 1.52}, "window": [0.16, 1.69], "at_the_core": {"+2/+1": 1.36}, "binding_eV_with_the_Fermi_level_at_the_window's_ends": [2.03, 1.64]}}, "by_place": {"about": "r²SCAN's binding at each unlike place that it relaxed, with the charge 0 there and in the perfect crystal. It leaves out 4 where the defect didn't hold that charge or the other dislocation changed, which may be lower. Where the guest has left its site, x and y are its own, and the volume is that site's.", "columns": ["x from the core's middle (Å)", "y", "the clean site's volume (% over the crystal's)", "nearest atoms", "binding (eV)"], "rows": [[-1.7, -0.2, -3.9, "3 B + 1 P at 2.02–2.35 Å", 1.58], [0.1, 0.5, -3.9, "1 B + 3 P at 2.12–2.34 Å", 1.43], [1.4, -2.3, 6.6, "4 P at 2.27–2.37 Å", 1.42], [8.9, -7.5, 0.0, "4 P at 2.27–2.30 Å", 0.02, "between the dislocations"], [-0.9, 3.2, -6.2, "4 P at 2.20–2.26 Å", -0.08]]}, "structures_in_r²SCAN": {"about": "Of the main states. Atoms are given in Å from the guest, with z along the line, and at the core y normal to {111}. The crystal's nearest neighbours are 1.96 Å apart. A Löwdin charge depends on its basis, and suits only a comparison of the two places.", "clean_core": {"period_ang": 6.42, "in_6.42_ang_of_line": {"rings_of_3_4_5_or_7_atoms": {"5": 3}, "atoms_without_their_four_usual_neighbours": {"B bonded to 1 B and 3 P": 2}}, "shortest_and_longest_bonds_ang": {"B–P": [1.9, 2.07], "B–B": [1.89, 1.89]}, "least_and_greatest_bond_angle_deg": [88, 128]}, "at_the_core": {"ang_from_the_core's_middle": 1.7, "side": "level with its middle", "clean_site's_Voronoi_volume_percent_over_the_crystal's": -3.9, "clean_site's_neighbours": {"B": 1, "P": 3}, "electron's_potential_energy_at_the_clean_site_over_the_far_atoms'_eV": 0.74, "nearest_atoms": "3 B + 1 P at 2.04–2.28 Å", "ang_off_its_site": 2.21, "host_atoms_that_moved_over_0.3_bonds": 1, "Lowdin_charge_e": 0.57, "moment_added_to_the_cell_muB": 0.0, "charge_correction_eV": 0.38, "shape": "The guest has left its site and is bonded to B, as when it changes places with a neighbour. The clean site is the one that it has left.", "atoms": ["As 0.00 0.00 0.00", "B -0.87 0.75 1.68", "B 0.29 -2.00 0.32", "B -0.97 0.74 -1.69", "P 1.83 0.88 -1.03", "P -1.60 -2.61 0.24", "P 1.29 -2.55 -1.23", "P -2.69 0.03 1.65", "P -2.75 0.03 -1.57", "P 0.03 0.06 -3.22", "P -0.97 2.69 1.50", "P 0.05 0.07 3.29", "P -0.98 2.71 -1.73", "P 1.78 2.92 -0.32", "B 0.26 -1.89 -2.92", "P 1.28 -2.55 2.01", "B -2.56 -1.93 -1.41"]}, "in_the_perfect_crystal": {"nearest_atoms": "3 B + 1 P at 2.03–2.24 Å", "ang_off_its_site": 2.18, "host_atoms_that_moved_over_0.3_bonds": 1, "Lowdin_charge_e": 0.62, "moment_added_to_the_cell_muB": 0.0, "charge_correction_eV": 0.39, "shape": "The guest has left its site and is bonded to B, as when it changes places with a neighbour.", "atoms": ["As 0.00 0.00 0.00", "B -0.99 0.49 -1.70", "B -0.99 0.49 1.70", "B 1.97 0.49 0.00", "P 0.00 -2.24 0.00", "P -0.94 2.45 -1.63", "P -0.94 2.45 1.62", "P 1.88 2.45 0.00", "P 0.00 -0.20 3.24", "P 0.00 -0.20 -3.24", "P 2.81 -0.20 1.62", "P 2.81 -0.20 -1.62", "P -2.81 -0.20 1.62", "P -2.81 -0.20 -1.62"]}}, "run_times": ["r²SCAN relaxation of the host alone in the dipole's cell, with a search for lower electronic states, in our DFT code (576 atoms): 23 s on one H100.", "a search of a defect's sites and shapes, with the learned potential PET-MAD, 2 runs (576 atoms): 249 to 426 s each on 16 vCPUs (AMD EPYC 9755).", "r²SCAN relaxation of the defect in the dipole's cell, with a search for lower electronic states, in our DFT code, 28 runs (576 atoms): 20 to 49 s each on one H100.", "relaxations with a learned potential, and not DFT, 9 runs (576 atoms): 3 to 15 s each on one shared H100.", "r²SCAN relaxation of the host after the guest has left, in the dipole's cell, with a search for lower electronic states, in our DFT code, 3 runs (576 atoms): 19 to 20 s each on one H100.", "HSE06 single point of the defect in the dipole's cell, with a search for lower electronic states, in our DFT code, 3 runs (576 atoms): 36 to 112 s each on one H100.", "HSE06 single point of the host alone in the dipole's cell, with a search for lower electronic states, in our DFT code (576 atoms): 33 s on one H100.", "r²SCAN relaxation of carriers that the clean core traps, in the dipole's cell, with a search for lower electronic states, in our DFT code, 2 runs (576 atoms): 23 to 29 s each on one H100.", "dielectric-dependent r²SCAN hybrid single point of the defect in the dipole's cell, with a search for lower electronic states, in our DFT code (576 atoms): 45 s on one H100.", "dielectric-dependent r²SCAN hybrid single point of the host alone in the dipole's cell, with a search for lower electronic states, in our DFT code (576 atoms): 44 s on one H100.", "r²SCAN relaxation of the host alone in the perfect supercell, with a search for lower electronic states, in our DFT code (576 atoms): 20 s on one H100.", "r²SCAN relaxation of the defect in the perfect supercell, with a search for lower electronic states, in our DFT code, 10 runs (576 atoms): 19 to 48 s each on one H100.", "HSE06 single point of the defect in the perfect supercell, with a search for lower electronic states, in our DFT code, 3 runs (576 atoms): 36 to 37 s each on one H100.", "HSE06 single point of the host alone in the perfect supercell, with a search for lower electronic states, in our DFT code (576 atoms): 32 s on one H100.", "dielectric-dependent r²SCAN hybrid single point of the defect in the perfect supercell, with a search for lower electronic states, in our DFT code (576 atoms): 41 s on one H100.", "dielectric-dependent r²SCAN hybrid single point of the host alone in the perfect supercell, with a search for lower electronic states, in our DFT code (576 atoms): 41 s on one H100."]}